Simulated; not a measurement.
{"formula": "ScMo2O7F", "space_group": "P2/c", "property": "lattice thermal conductivity", "of": {"temperature_K": 600}, "method": {"name": "the phonons' Boltzmann equation with three-phonon, four-phonon and isotope scattering, and wave-like tunnelling between branches, on forces from r²SCAN", "program": "The DFT code, phono3py 4.13 and FourPhonon 1.3, with our own scripts for the force constants", "known_error": "In our test of r²SCAN near 300 K on 7 crystals with such strongly damped phonons, it was typically a factor of 1.4 from the measured value, and mostly too low."}, "notes": ["The crystal is taken as perfectly ordered, and any mixing of its elements on one kind of site, as in a solid solution, would usually lower the conductivity, and greatly if their masses differ widely.", "The conductivity is a mean over directions, for the perfect lattice as it is at 0 K, whether or not that survives to this temperature.", "The force constants were fitted to the forces in 70 randomly displaced supercells, with Born charges found by perturbation theory with r²SCAN.", "The strongest bonds set the cubic forces' share, which says little of a loosely held atom.", "The carriers' medians are weighted by the heat that each mode carries, and that of the free path needn't be the product of the other two. These medians follow whichever modes still carry the heat, so more scattering can raise them.", "Branches are counted from the lowest at each wavevector.", "The phonons' mesh has 231 wavevectors, and a listed mode's share of the heat is that of all its equivalent wavevectors together. The modes nearest Γ also stand for the longer waves that the mesh misses, so their shares, and those of the lowest frequencies, depend on the mesh. The four-phonon rates are sampled at random, so the lifetime and share of a mode that is scattered mostly that way can be far off.", "Tunnelling between branches is in the conductivity, and is left out of the shares of the heat and of the medians.", "An element's sites are numbered in the order in which the structure lists them.", "Wavevectors q are in the reciprocal axes of the conventional cell.", "The remaining notes are on the crystal's structure and ground state.", "The gap in r²SCAN is typically 20 to 30% too narrow, by our tests."], "caution": "Some of these results are doubtful; see the notes after them.", "structure": {"cell": {"a": 4.054, "b": 6.325, "c": 11.219, "beta": 90.32}, "sites": [["Sc", "2e", 0, 0.2154, 0.25], ["Mo", "4g", 0.0908, 0.3185, 0.5927], ["O", "2e", 0, 0.5608, 0.25], ["O", "4g", 0.0018, 0.3458, 0.069], ["O", "4g", 0.0153, 0.0574, 0.6325], ["O", "4g", 0.4875, 0.3334, 0.9046], ["F", "2f", 0.5, 0.2138, 0.25]], "relaxed_in": "r²SCAN", "starting_structure": "a guess, made by putting other elements into another crystal's structure, and relaxing or resizing it with learned potentials"}, "values": {"conductivity_W_per_m_K": 3.0, "conductivity_by_axis_W_per_m_K": {"a": 3.4, "b": 2.4, "c": 3.2}, "isotopically_pure_conductivity_W_per_m_K": 3.0, "conductivity_in_100_nm_grains_W_per_m_K": 2.7, "conductivity_by_axis_within_one_100_nm_grain_W_per_m_K": {"a": 3.1, "b": 2.0, "c": 2.9}, "frequency_below_which_heat_is_carried_in_100_nm_grains_cm-1": {"50%": 106, "90%": 634}, "percent_of_heat_by_the_lowest_three_branches_in_100_nm_grains": 43, "lattice_thermal_diffusivity_mm2_per_s": 1.0, "isochoric_heat_capacity_MJ_per_m3_K": 2.88, "heat_carriers": {"median_free_path_nm": 4.5, "median_speed_km_per_s": 2.9, "median_lifetime_ps": 1.8, "percent_of_heat_capacity_that_carries_half_the_heat": 2.0}, "frequency_below_which_heat_is_carried_cm-1": {"50%": 89, "90%": 602}, "percent_of_heat_by_frequency_cm-1": {"0 to 100": 55, "100 to 200": 16, "200 to 300": 9, "300 to 400": 5, "400 to 500": 2, "500 to 600": 2, "600 to 700": 4, "700 to 800": 1, "800 to 900": 1, "over 900": 4}, "percent_of_heat_by_branch": {"1": 25, "2": 16, "3": 9, "4": 3, "5": 4, "6": 2, "7 to 66": 41}, "modes_that_carry_the_most_heat": [{"branch": 1, "at": "q = (0, 0, 1/3)", "equivalent_wavevectors": 2, "frequency_cm-1": 31, "speed_km_per_s": 3.2, "lifetime_ps": 28, "percent_of_heat": 3.9}, {"branch": 2, "at": "q = (1/11, 0, 0)", "equivalent_wavevectors": 2, "frequency_cm-1": 23, "speed_km_per_s": 3.1, "lifetime_ps": 40, "percent_of_heat": 3.4}, {"branch": 1, "at": "q = (0, 1/7, 1/3)", "equivalent_wavevectors": 4, "frequency_cm-1": 36, "speed_km_per_s": 2.9, "lifetime_ps": 19, "percent_of_heat": 3.2}, {"branch": 1, "at": "q = (0, 1/7, 0)", "equivalent_wavevectors": 2, "frequency_cm-1": 19, "speed_km_per_s": 2.4, "lifetime_ps": 51, "percent_of_heat": 2.8}, {"branch": 3, "at": "q = (0, 1/7, 0)", "equivalent_wavevectors": 2, "frequency_cm-1": 53, "speed_km_per_s": 6.7, "lifetime_ps": 5.5, "percent_of_heat": 2.3}, {"branch": 1, "at": "q = (1/11, 1/7, 0)", "equivalent_wavevectors": 4, "frequency_cm-1": 37, "speed_km_per_s": 3.5, "lifetime_ps": 9.9, "percent_of_heat": 2.0}, {"branch": 1, "at": "q = (1/11, 0, 0)", "equivalent_wavevectors": 2, "frequency_cm-1": 18, "speed_km_per_s": 2.5, "lifetime_ps": 36, "percent_of_heat": 2.0}, {"branch": 2, "at": "q = (0, 1/7, 1/3)", "equivalent_wavevectors": 4, "frequency_cm-1": 49, "speed_km_per_s": 3.7, "lifetime_ps": 6.1, "percent_of_heat": 1.7}], "heat_capacity_weighted_anharmonic_linewidth_percent_of_frequency": 4.5, "cubic_forces_at_classical_thermal_displacements_percent_of_harmonic": 21, "four_phonon_percent_of_heat_carrying_phonons_scattering": 17, "tunnelling_percent_of_conductivity": 27}, "ground_state": {"method": "r²SCAN", "program": "dft", "energy_above_hull_meV_per_atom": 0, "magnetic_order": "none"}, "notes_on_the_results": {"notes": ["The conductivity would be 18% higher without four-phonon scattering, and unchanged in the relaxation-time approximation.", "Our own correction for the longest sound waves, which phono3py's mesh samples poorly, gives 9% of the conductivity.", "The grains' walls are taken to scatter every phonon. The conductivity in grains includes 0.82 W/(m K) of tunnelling, which was calculated again with the walls' scattering added to the modes' widths. The values by axis within one grain include tunnelling.", "Tunnelling isn't calculated again for the mean values without four-phonon scattering and with one isotope of each element, but is held at 0.82 W/(m K).", "By the fitted force constants, the lowest optical mode at Γ is 86 cm⁻¹, moving the atoms mostly along a, with 67% of its kinetic energy on Mo and 33% on O (11% on O2 and 11% on O3); and the lowest mode of the waves that double the cell, at q = (0, 0, 1/2), is 46 cm⁻¹, moving the atoms mostly along a, with 54% of its kinetic energy on Mo, 31% on O and 11% on Sc. A mode can be low because its atoms are heavy, so these shares needn't show which atom is held most loosely.", "At 600 K its phonons are strongly damped. Heat then also shifts their frequencies, which is left out, and can change the value by a third or more.", "A separate calculation of its harmonic spectrum, by frozen waves, found no imaginary mode at its own wavevectors."]}, "run_times": {"this_property": ["Drawing of randomly displaced supercells: 2 s on 4 vCPUs (AMD EPYC).", "r²SCAN single point, 62 runs: from 5 s (88 atoms, 3 k-points) to 23 s (110 atoms, 6 k-points) on 16 vCPUs, summing to 13 min.", "r²SCAN single point, 12 runs: from 17 s (66 atoms, 3 k-points) to 25 s (88 atoms, 2 k-points) on 4 vCPUs (AMD EPYC), summing to 4.2 min.", "r²SCAN DFPT permittivity and Born charges with their ground state (22 atoms, 30 k-points, further k-points of its own for the field's response): 15 s on 16 vCPUs (AMD EPYC).", "phono3py and FourPhonon, phonon Boltzmann transport with three-phonon scattering and randomly sampled four-phonon processes, after a fit of force constants to given forces (22 atoms, 231 three-phonon q-points): 7.4 min on 16 vCPUs (AMD EPYC).", "Together these used 5.9 vCPU-hours."]}}